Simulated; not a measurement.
{"formula": "SrF2", "space_group": "P6_3/mmc", "property": "elastic stiffness", "method": {"name": "r²SCAN, from the stresses under strains of about 1% with the atoms relaxed, at 0 K", "program": "dft", "known_error": "In our tests of r²SCAN on semiconductors and insulators without moments, the bulk modulus was typically 6% from the measured one (167 crystals), and the shear modulus 4%, mostly too high (57)."}, "notes": ["The constants are the independent ones, in Voigt's notation, with x along a and y in the plane of a and b.", "The remaining notes are on the crystal's structure and ground state.", "A real form can lie above another if it is made at high pressure or temperature. DFT can also misrank two forms, as r²SCAN puts rutile above anatase, and hcp Co above bcc.", "The gap of a halide in r²SCAN is typically 25 to 35% too narrow, by our tests."], "values": {"bulk_modulus_GPa": null, "shear_modulus_GPa": null, "young_modulus_GPa": null, "poisson_ratio": null, "elastically_stable": false, "elastic_constants_GPa": {"C11": 117, "C12": 144, "C13": 43.2, "C33": 74.6, "C44": 38.8}, "density_g_per_cm3": 4.97}, "measured": ["Measured on SrF2 (Fm-3m): density 4.24 g/cm³ (293 K).", "Measured on SrF2 (fluorite, Fm-3m): density 4.25 g/cm³ (directly measured, not X-ray density)."], "structure": {"cell": {"a": 4.125, "c": 5.694}, "sites": [["Sr", "2c", "1/3", "2/3", 0.25], ["F", "2a", 0, 0, 0], ["F", "2d", "1/3", "2/3", 0.75]], "relaxed_in": "r²SCAN", "starting_structure": "a calculated one from the Materials Project"}, "ground_state": {"method": "r²SCAN", "program": "dft", "energy_above_hull_meV_per_atom": 139, "magnetic_order": "none"}, "notes_on_the_results": {"notes": ["The crystal is mechanically unstable, and has no moduli: the strain ε₆ lowers its energy.", "The remaining notes are on the crystal's structure and ground state.", "The crystal lies 139 meV per atom above another structure of this formula, a measured one (COD 9009043) in space group Fm-3m."]}, "run_times": {"this_property": ["r²SCAN relaxation in a fixed cell for the elastic constants, 5 runs (6 atoms, 245 k-points): from 5 s (1 step) to 13 s (4 steps) on 4 vCPUs (AMD EPYC), summing to 43 s."]}}